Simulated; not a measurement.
{"material": "amorphous SiO₂/largely crystalline HfO₂ with an oxide layer of 50% Nb and 50% Sn", "family": "dipole layers between amorphous silica and largely crystalline hafnia", "design": {"dopant": "Sn", "codopant": "Nb", "share": 50}, "added_cations_1e14_per_cm2": {"Nb": 3.63, "Sn": 3.63}, "method": "Learned potentials made this structure. NEP89 quenched the two films, and PET-MAD relaxed them, and then, with every mass set to 25 u, melted the middle of the stack at 5000 K, held it at 3200 K for 4.5 ps, cooled it to 1400 K in 9 ps and then to 100 K, and relaxed it. r²SCAN at 500 eV (PAW, Γ point, dipole correction) then relaxed it for up to 12 steps, towards 0.12 eV/Å. Atoms tagged 0 stayed where the potentials put them, and those tagged 2 moved as one body. The undoped stacks' and crystalline oxides' values were calculated beforehand in the DFT code, with the same PAW files. A threshold shift is the vacuum step of a blank, which is the same stack with a layer of HfO₂, less this stack's.", "check_against_measurements": "This method missed its check: for six elements, differences between mean shifts were 0.32 V off, where 0.25 was allowed and predicting no change gives 0.44. That supports a large change's direction, and not its size. The other quantities are unchecked. No measured shift was compared for Nb. No measured shift was compared for Sn.", "limits": "There is no silicon channel, gate metal or fixed charge, and the layer was put at the interface by hand. The potentials have no explicit long-range electrostatics. PET-MAD's energies favour large dipoles more than r²SCAN's do, so it probably exaggerates differences between layers. The slab's free faces can set its gap. The melt's height is fixed by an assumed volume for each oxide, which the added thickness mostly repeats.", "note": "This is one small glass. Its step scatters from glass to glass by 0.6 to 1.2 V, depending on the layer, so only the mean of many is a prediction. A state's shares are as the DFT code divides it among the atoms, and another division would give other shares.", "zero_of_the_shifts": "The blank only adds HfO₂ to HfO₂, which should shift nothing, yet its vacuum step lies 0.26 ± 0.05 V from that of the stack with no layer, for an unknown cause. So the zero of these shifts is unsure by about that much, and those from the blank were mostly more negative than the measured ones. This layer's mean shift is negative from the blank and positive from the stack with no layer, so the calculation doesn't show which way it moves a threshold.", "threshold_shift_of_all_cells_V": {"mean": -0.095, "standard_error": 0.073, "cells": 119, "mean_from_the_stack_with_no_layer": 0.182}, "r2SCAN": {"vacuum_step_hafnia_less_silica_eV": -0.566, "slab_gap_eV": 1.779, "highest_filled_state_shares": {"Si": 0.0, "O": 0.96, "Hf": 0.04, "Sn": 0.0, "Nb": 0.0}, "lowest_empty_state_shares": {"Si": 0.02, "O": 0.49, "Hf": 0.0, "Sn": 0.42, "Nb": 0.06}, "threshold_shift_V": -0.852, "largest_force_left_eV_per_angstrom": 2.018, "dopants": {"Nb": {"effective_coordination_number": 4.43, "oxygen_bond_angstrom": 1.902, "share_of_its_oxygens_on_Si": 0.26, "share_of_its_oxygens_on_Hf": 0.53}, "Sn": {"effective_coordination_number": 4.97, "oxygen_bond_angstrom": 2.042, "share_of_its_oxygens_on_Si": 0.35, "share_of_its_oxygens_on_Hf": 0.53}}, "Si_O_Si_bridges": 40, "oxygens_on_one_Si": 16, "O_O_bonds": 0}, "structure_from_the_learned_potentials": {"cell_angstrom": [10.5, 10.5, 30.0], "elements": "Si O O Si Si Si Si O O Si Si O Si O O O O O O Si O O Si O O O O Si O Si O Si O O O O O O Si O O O Si O Si O Si Si O Si O Si Si O O Si O O O O O O O Si O Si O O O O O O O O O Hf Hf Hf O O O Hf O Hf O Hf O Hf Hf Hf O O O Hf O O Hf Hf O O Hf Hf O O O Hf O O Hf O O Hf O O O O O Hf Hf O O Hf O O Hf O O Hf Hf O O O O O O O O O O O Hf O O O O Sn O Nb Sn O O O O O O O O Nb O O Sn O O Nb O Sn Nb O O O", "tags": "00011000001101010111011001100101111101110100111110001101111001001010101012121222221222212211211211212121112211121121212211221222211121121121112211111111111111111111111111", "positions_angstrom": [[0.76, 0.581, 6.133], [4.452, 4.374, 8.299], [8.65, 3.185, 7.022], [3.853, 2.339, 11.151], [8.787, 4.451, 10.67], [4.683, 7.5, 6.833], [5.706, 1.906, 6.226], [0.191, 9.733, 6.84], [2.17, 0.05, 5.481], [8.631, 1.666, 6.433], [7.109, 6.964, 10.895], [3.569, 7.501, 10.822], [9.533, 9.768, 7.982], [1.365, 10.309, 19.391], [4.379, 6.017, 6.22], [7.431, 2.826, 13.067], [1.183, 1.844, 7.058], [0.394, 1.16, 13.4], [8.372, 5.962, 11.074], [6.938, 2.326, 11.618], [5.341, 3.475, 5.961], [5.596, 10.164, 9.723], [3.338, 0.109, 15.9], [3.704, 10.429, 7.736], [3.813, 7.754, 8.188], [2.556, 0.186, 14.444], [10.398, 7.752, 11.243], [9.352, 4.511, 7.626], [2.787, 3.875, 6.322], [8.633, 3.835, 13.468], [4.206, 8.718, 5.842], [4.4, 4.316, 17.396], [10.122, 9.91, 9.491], [8.302, 1.999, 17.344], [7.385, 0.806, 11.243], [7.526, 3.394, 10.528], [7.197, 1.58, 5.683], [7.347, 8.581, 11.048], [3.166, 4.413, 9.317], [3.441, 4.996, 16.245], [8.646, 0.603, 7.676], [3.559, 3.956, 10.838], [1.56, 3.396, 7.27], [2.054, 3.38, 8.815], [2.848, 7.388, 9.405], [8.055, 5.218, 14.118], [0.597, 8.976, 10.421], [2.004, 1.374, 13.487], [1.579, 8.35, 9.268], [7.62, 7.162, 7.981], [9.89, 1.242, 5.44], [4.726, 0.668, 8.766], [6.469, 9.953, 11.117], [2.77, 1.628, 12.09], [8.622, 8.436, 7.978], [9.947, 1.431, 14.698], [6.842, 6.766, 9.317], [3.823, 1.573, 9.743], [3.858, 3.17, 18.411], [9.582, 4.357, 9.222], [0.354, 4.46, 6.991], [1.417, 9.666, 11.647], [4.675, 0.869, 5.506], [4.265, 4.461, 6.675], [8.775, 0.342, 14.945], [3.661, 10.243, 6.111], [2.424, 5.827, 9.263], [8.454, 5.859, 7.397], [9.524, 4.004, 12.084], [5.608, 1.663, 7.843], [5.331, 2.321, 11.741], [6.298, 7.531, 7.094], [5.231, 5.305, 20.989], [6.742, 1.698, 24.558], [2.622, 7.652, 19.17], [5.304, 1.697, 23.032], [10.07, 2.957, 17.254], [0.06, 5.193, 23.028], [6.416, 10.446, 22.745], [9.187, 5.192, 24.496], [3.891, 6.953, 22.552], [0.054, 1.697, 23.029], [7.754, 6.185, 19.323], [5.302, 8.699, 23.038], [3.889, 10.45, 22.55], [7.89, 10.446, 24.13], [9.149, 3.437, 22.544], [4.071, 6.832, 20.245], [7.892, 6.945, 24.13], [7.893, 3.442, 24.128], [3.818, 8.012, 13.416], [4.909, 7.629, 15.701], [3.931, 8.702, 24.51], [1.156, 3.92, 19.94], [7.045, 6.329, 16.912], [9.142, 6.947, 22.545], [2.604, 1.297, 18.706], [9.622, 10.35, 20.199], [1.49, 8.698, 24.557], [6.567, 3.544, 19.685], [2.64, 6.947, 24.134], [8.191, 2.781, 20.667], [6.425, 3.446, 22.737], [0.892, 4.684, 18.09], [5.117, 7.87, 18.602], [4.384, 3.528, 20.394], [1.176, 3.445, 22.737], [6.748, 5.193, 24.558], [7.055, 7.967, 18.326], [5.878, 3.94, 16.936], [1.678, 7.357, 16.729], [2.641, 3.445, 24.131], [7.763, 0.878, 20.312], [0.858, 2.299, 18.596], [1.169, 6.947, 22.744], [5.271, 8.745, 20.916], [1.167, 10.448, 22.744], [9.335, 6.997, 20.355], [2.637, 10.448, 24.134], [9.183, 8.697, 24.5], [9.531, 7.183, 15.452], [3.717, 7.272, 17.161], [3.932, 1.698, 24.506], [3.898, 3.444, 22.548], [0.16, 6.033, 16.802], [6.417, 6.948, 22.746], [1.496, 5.194, 24.557], [0.054, 8.698, 23.03], [5.309, 5.194, 23.033], [2.788, 5.041, 20.37], [4.336, 4.927, 13.698], [10.411, 5.264, 20.918], [9.139, 10.448, 22.543], [8.111, 8.658, 19.994], [4.264, 0.21, 19.223], [6.743, 8.696, 24.56], [2.603, 2.434, 20.414], [10.24, 7.278, 18.527], [1.49, 1.7, 24.558], [5.341, 1.69, 20.96], [7.426, 4.527, 18.082], [10.131, 1.751, 20.914], [3.936, 5.196, 24.502], [9.183, 1.692, 24.503], [9.442, 3.005, 14.604], [0.935, 8.09, 12.996], [9.04, 4.716, 16.821], [5.809, 10.437, 20.083], [4.038, 6.301, 12.299], [3.119, 1.434, 16.744], [2.918, 9.402, 16.945], [10.459, 8.646, 20.93], [6.967, 7.969, 14.021], [9.11, 3.619, 19.173], [5.942, 6.397, 11.817], [4.412, 5.645, 18.377], [0.946, 5.07, 15.255], [7.791, 6.78, 15.223], [4.863, 10.292, 15.353], [7.648, 8.697, 16.535], [8.233, 0.074, 16.885], [2.3, 2.825, 14.214], [9.726, 10.015, 18.145], [5.251, 8.86, 14.151], [6.681, 10.118, 18.382], [1.174, 8.731, 18.233], [2.59, 4.638, 14.443], [0.314, 1.531, 16.058], [5.608, 9.838, 12.492], [2.113, 5.879, 12.98]]}, "structure_after_r2SCAN": {"cell_angstrom": [10.5, 10.5, 30.0], "elements": "Si O O Si Si Si Si O O Si Si O Si O O O O O O Si O O Si O O O O Si O Si O Si O O O O O O Si O O O Si O Si O Si Si O Si O Si Si O O Si O O O O O O O Si O Si O O O O O O O O O Hf Hf Hf O O O Hf O Hf O Hf O Hf Hf Hf O O O Hf O O Hf Hf O O Hf Hf O O O Hf O O Hf O O Hf O O O O O Hf Hf O O Hf O O Hf O O Hf Hf O O O O O O O O O O O Hf O O O O Sn O Nb Sn O O O O O O O O Nb O O Sn O O Nb O Sn Nb O O O", "tags": "00011000001101010111011001100101111101110100111110001101111001001010101012121222221222212211211211212121112211121121212211221222211121121121112211111111111111111111111111", "positions_angstrom": [[0.76, 0.581, 6.133], [4.452, 4.374, 8.299], [8.65, 3.185, 7.022], [3.985, 2.4, 11.166], [8.873, 4.682, 10.66], [4.683, 7.5, 6.833], [5.706, 1.906, 6.226], [0.191, 9.733, 6.84], [2.17, 0.05, 5.481], [8.631, 1.666, 6.433], [7.387, 7.289, 10.83], [3.414, 7.536, 10.86], [9.533, 9.768, 7.982], [1.99, 10.691, 19.428], [4.379, 6.017, 6.22], [7.56, 3.118, 13.117], [1.183, 1.844, 7.058], [0.66, 1.338, 13.428], [8.647, 6.281, 10.89], [7.054, 2.6, 11.67], [5.341, 3.475, 5.961], [5.725, 10.249, 9.692], [3.783, 0.436, 15.914], [3.704, 10.429, 7.736], [3.813, 7.754, 8.188], [2.842, 0.363, 14.54], [10.828, 7.926, 11.556], [9.352, 4.511, 7.626], [2.787, 3.875, 6.322], [8.792, 4.14, 13.483], [4.206, 8.718, 5.842], [5.037, 4.512, 17.336], [10.123, 9.898, 9.515], [8.897, 2.367, 17.465], [7.529, 1.111, 11.18], [7.51, 3.765, 10.622], [7.197, 1.58, 5.683], [7.676, 8.895, 10.875], [3.177, 4.387, 9.317], [4.033, 4.756, 16.059], [8.646, 0.603, 7.676], [3.611, 3.98, 10.821], [1.56, 3.396, 7.27], [2.054, 3.38, 8.815], [2.8, 7.358, 9.337], [8.327, 5.558, 14.159], [0.704, 9.074, 10.403], [2.256, 1.542, 13.582], [1.5, 8.272, 9.196], [7.62, 7.162, 7.981], [9.89, 1.242, 5.44], [4.726, 0.668, 8.766], [6.699, 10.207, 11.023], [2.992, 1.668, 12.169], [8.622, 8.436, 7.978], [10.24, 1.771, 14.713], [6.836, 6.902, 9.36], [3.888, 1.584, 9.784], [4.603, 3.425, 18.459], [9.582, 4.357, 9.222], [0.354, 4.46, 6.991], [1.837, 9.861, 11.348], [4.675, 0.869, 5.506], [4.265, 4.461, 6.675], [9.073, 0.713, 15.049], [3.661, 10.243, 6.111], [2.433, 5.805, 9.259], [8.454, 5.859, 7.397], [9.617, 4.287, 12.057], [5.608, 1.663, 7.843], [5.457, 2.469, 11.76], [6.298, 7.531, 7.094], [5.9, 5.726, 20.954], [7.454, 2.095, 24.573], [3.246, 8.039, 19.184], [6.016, 2.094, 23.047], [10.677, 3.298, 17.331], [0.772, 5.589, 23.043], [7.128, 10.843, 22.76], [9.899, 5.588, 24.511], [4.602, 7.349, 22.567], [0.766, 2.094, 23.044], [8.446, 6.532, 19.334], [6.014, 9.095, 23.052], [4.6, 10.847, 22.564], [8.601, 10.842, 24.145], [9.86, 3.834, 22.559], [4.649, 7.196, 20.367], [8.604, 7.342, 24.145], [8.605, 3.839, 24.143], [3.997, 8.292, 13.224], [5.215, 7.876, 15.518], [4.643, 9.099, 24.525], [1.801, 4.274, 19.965], [7.591, 6.659, 16.935], [9.854, 7.344, 22.56], [3.275, 1.644, 18.754], [10.29, 10.74, 20.265], [2.202, 9.094, 24.572], [7.231, 3.927, 19.732], [3.351, 7.344, 24.149], [8.853, 3.156, 20.719], [7.137, 3.842, 22.752], [1.517, 5.069, 18.113], [5.767, 8.111, 18.663], [5.062, 3.903, 20.422], [1.888, 3.842, 22.752], [7.46, 5.59, 24.572], [7.702, 8.292, 18.42], [6.55, 4.238, 16.936], [2.314, 7.629, 16.745], [3.353, 3.842, 24.146], [8.43, 1.252, 20.32], [1.55, 2.672, 18.578], [1.88, 7.344, 22.759], [5.965, 9.129, 20.934], [1.878, 10.845, 22.758], [9.993, 7.368, 20.412], [3.349, 10.845, 24.149], [9.895, 9.094, 24.515], [10.08, 7.441, 15.385], [4.3, 7.7, 17.264], [4.644, 2.094, 24.521], [4.61, 3.84, 22.563], [0.735, 6.391, 16.845], [7.129, 7.345, 22.761], [2.208, 5.591, 24.572], [0.765, 9.094, 23.045], [6.02, 5.591, 23.048], [3.456, 5.423, 20.372], [4.637, 4.918, 13.402], [11.108, 5.663, 20.929], [9.851, 10.844, 22.558], [8.77, 9.017, 20.054], [4.913, 0.537, 19.265], [7.455, 9.093, 24.575], [3.266, 2.816, 20.427], [10.831, 7.658, 18.512], [2.202, 2.097, 24.573], [6.022, 2.083, 20.977], [8.058, 4.856, 18.114], [10.81, 2.151, 20.917], [4.648, 5.593, 24.517], [9.894, 2.089, 24.518], [9.726, 3.306, 14.493], [2.132, 8.196, 12.471], [9.659, 5.036, 16.848], [6.461, 10.828, 20.152], [4.423, 6.455, 12.274], [3.697, 1.79, 16.724], [3.44, 9.78, 17.025], [11.153, 9.005, 20.926], [7.368, 8.418, 14.112], [9.778, 3.995, 19.236], [6.272, 6.929, 11.932], [4.84, 5.934, 18.125], [1.444, 5.301, 15.282], [8.309, 7.184, 15.277], [5.271, 10.571, 15.246], [8.293, 8.992, 16.616], [8.778, 0.428, 17.017], [2.598, 2.991, 14.238], [10.35, 10.398, 18.189], [5.611, 9.107, 14.111], [7.286, 10.442, 18.415], [1.756, 9.093, 18.308], [3.041, 4.735, 14.553], [0.719, 1.915, 15.99], [5.867, 10.012, 12.4], [2.493, 6.254, 13.083]]}, "run_times": ["melt and quench of 2 cells with the learned potential PET-MAD, 64 runs (170 atoms): 2,131 to 8,545 s each on 4 vCPUs (AMD EPYC, Intel Xeon).", "r²SCAN relaxation, 128 runs (170 atoms): 104 to 881 s each on 16 vCPUs (AMD EPYC, Intel Xeon).", "HSE06 single point, 3 runs (170 atoms): 659 to 1,040 s each on 16 vCPUs (AMD EPYC, Intel Xeon)."]}